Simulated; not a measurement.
{"formula": "Fe3B7O13F", "space_group": "R3c", "property": "band gap", "method": {"name": "HSE06, without phonons or spin–orbit coupling", "program": "dft", "known_error": "In our tests on 44 magnetic insulators of 3d metals, HSE06 missed the measured gap, mostly an edge of absorption, by 0.7 eV on average, and was usually too wide."}, "notes": ["Excitations within a partly filled d shell can absorb light far below this gap.", "The remaining notes are on the crystal's structure and ground state.", "r²SCAN+U can choose the wrong magnetic order, or give one to a crystal that really has none."], "caution": "The crystal's structure or ground state is in some doubt; see the notes after the results.", "structure": {"cell": {"a": 8.563, "c": 21.191}, "sites": [["Fe", "18b", 0.0542, 0.5246, 0], ["B", "6a", 0, 0, 0.1123], ["B", "18b", 0.005, 0.4989, 0.2594], ["B", "18b", 0.0995, 0.204, 0.4808], ["O", "6a", 0, 0, 0.497], ["O", "18b", 0.0256, 0.2272, 0.9229], ["O", "18b", 0.0258, 0.4439, 0.6976], ["O", "18b", 0.0722, 0.3745, 0.1389], ["O", "18b", 0.1609, 0.0027, 0.6149], ["F", "6a", 0, 0, 0.3103]], "relaxed_in": "r²SCAN+U (U = 2.5 eV on Fe)", "starting_structure": "a guess, made by putting other elements into another crystal's structure, and relaxing or resizing it with learned potentials"}, "values": {"band_gap_eV": 4.12, "gap_type": "direct", "valence_top_at": "Γ", "conduction_bottom_at": "Γ", "least_direct_gap_eV": 4.12, "sizes_of_the_largest_moments_within_atomic_spheres_μB": {"Fe": 3.48}}, "ground_state": {"method": "r²SCAN+U", "program": "dft", "energy_above_hull_meV_per_atom": 0, "band_gap_eV": 3.35, "magnetic_order": "antiferromagnetic", "kind_of_order_is_decided_in_this_method": false}, "notes_on_the_results": {"notes": ["The remaining notes are on the crystal's structure and ground state.", "The magnetic order is undecided, since the lowest states are too close to rank with confidence."]}, "run_times": {"this_property": ["HSE06 single point with band energies (48 atoms, 16 k-points, bands at 3 k-points, spin-polarised): 3.6 min on 16 vCPUs (AMD EPYC)."]}}